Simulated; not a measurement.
{"formula": "Sr6Pt2In", "space_group": "Immm", "property": "magnetic ground state among collinear orders", "method": {"name": "r²SCAN", "program": "dft", "known_error": "On metals with no moment on V to Ni or in an f shell in our tests, it told rightly whether a magnet has a net moment or is an antiferromagnet in 4 of 7, gave moments to 7 of 18 that have no magnetic order, and made weak magnets' moments several times too large. Its competing phases and elements may have used any of our builds. Put on one zero, their energies agreed within 0.13 meV per atom in nine of ten, but about one magnetic run in fifty ended in another state."}, "notes": ["The moments are spins alone, and a site's is that within a sphere whose radius is about 0.4 of its atom's shortest bond.", "A label such as Sr1 counts that element's sites, in the structure's order.", "The values with spin–orbit coupling rest on a further run, with no atom moved and the spins started along c. All the others leave it out.", "r²SCAN can give a metal moments that are too large, or that the real one lacks, and can choose the wrong order."], "caution": "Some of these results are doubtful; see the notes after them.", "values": {"magnetic_order": "ferromagnetic", "kind_of_order_is_decided_in_this_method": true, "net_moment_μB_per_formula_unit": 0.94, "magnetisation_T": 0.035, "site_moments_μB": {"Sr1": 0.03, "Pt2": 0.03, "In1": 0.12, "In2": 0.1}, "spin_polarisation_at_fermi_level_percent": -36, "with_spin_orbit": {"net_spin_moment_μB_per_formula_unit": 1.0}, "without_it_on_the_same_k_points": {"net_spin_moment_μB_per_formula_unit": 0.98}, "list_of_orders": [{"order": "parallel spins", "energy_meV_per_magnetic_atom": 0}, {"order": "parallel spins with another filling of the orbitals", "energy_meV_per_magnetic_atom": 17.2}, {"order": "no moments", "energy_meV_per_magnetic_atom": 53}]}, "structure": {"cell": {"a": 10.203, "b": 10.564, "c": 11.57}, "sites": [["Sr", "8l", 0, 0.3067, 0.2422], ["Sr", "8m", 0.1774, 0, 0.1587], ["Sr", "8n", 0.2908, 0.3244, 0], ["Pt", "4g", 0, 0.192, 0], ["Pt", "4i", 0, 0, 0.3744], ["In", "2b", 0, 0.5, 0.5], ["In", "2d", 0.5, 0, 0.5]], "relaxed_in": "r²SCAN", "starting_structure": "a calculated one from the Alexandria database"}, "ground_state": {"method": "r²SCAN", "program": "dft", "energy_above_hull_meV_per_atom": 51}, "notes_on_the_results": {"notes": ["By their coarse meshes of k-points, the list's energies can be several meV off.", "The polarisation is averaged over about 0.1 eV, and is negative since it favours the minority spin.", "This is the lowest state found from six collinear starts. The list's distances and energies, per In, are from rougher runs with fewer k-points, on the structure relaxed from parallel spins. With the full k-points, and relaxed only where that promised a gain, the best other state lies 53 meV per In higher. Most of the moment lies outside the spheres of the atoms that count as magnetic, so these energies aren't couplings between those atoms' spins."]}}